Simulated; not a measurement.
{"material": "amorphous HfO₂", "defect": "interstitial Na", "method": "These results are calculated by density functional theory, in the hybrid HSE06 unless a key names another functional. The film is modelled by 6 periodic cells, with no surface, which were chosen from 12 for a low energy and a wide gap. First the learned potential PET-MAD-S 1.6 quenched them from the melt at about 70 K/ps, with springs to keep hot anions from pairing. r²SCAN then aged each by keeping whichever of over 100 local disturbances lowered it, and r²SCAN+rVV10 relaxed it to zero stress. Plain r²SCAN then relaxed its atoms once more. Each site is a random hollow of a cell. The film only relaxes about the defect, and isn't melted or annealed with it, so an impurity that was there during growth may be bonded otherwise. The search can move the defect by a bond or more, and to another place at each charge. Our plane-wave PAW DFT code relaxed each charge at fixed volume and spin, first in r²SCAN (500 eV) from distorted starts and from the neighbouring charges' structures, and then in HSE06 (450 eV) from the best of those, at Γ. Spin–orbit coupling and zero-point motion are left out. Charged cells have Kumagai and Oba's correction, and vertical levels that of Gake et al., both in our own code, with the film's dielectric constants from perturbation theory in r²SCAN, at Γ in one to three of its cells.", "known_error": "In our tests, mostly on vacancies, H and main-group guests in oxides and nitrides, a site's thermodynamic level in HSE06 moved by 0.05 eV in VASP at the same structures (root mean square), by 0.2 in a cell four times as large, and by 0.2 with 60% more starts, which moved a mean of six sites by 0.1. Most hardly moved, and a few by 1 eV or more. Those starts moved HSE06's vertical levels by 0.4 eV, and formation energies in both HSE06 and r²SCAN by 0.2, apart from two sites in Si₃N₄. Where we compared them, HSE06's gaps of such cells lay from about 1.5 eV under measured ones (SiO₂ and AlN) to about 1 over (Nb₂O₅), so whether a level near an edge is in a real film's gap isn't settled.", "check_against_measurements": "In HSE06, eleven vertical levels in amorphous oxides were 0.9 eV from measured absorption, photoemission and detrapping energies (root mean square), which misses our bar of 0.6, though an absorption also has the attraction that these leave out. The error in a change was 1.2 eV, against 2.1 for predicting none. HSE06's thermodynamic levels in two silicate glasses failed against redox potentials in melts: under 80% of pairs were in order, and changes were worse than predicting none. A melt compensates each charge and these cells don't, and the errors follow the defect's charge, by about 1 eV for each unit.", "definitions": "A level is the Fermi level at which two relaxed charges are equal in energy, whatever barrier lies between them. A vertical level keeps the atoms of its first charge, and has no attraction between electron and hole. Each method's edges are its own highest filled and lowest empty levels of the same cell with nothing added. They can be tail states, and they and the film's own traps can lie on the miscoordinated atoms that a fast quench leaves. U is the level at which a charge gains an electron less that at which it loses one. It is given only at sites where every carrier is on or beside the defect, and the spin on the Na changes in both steps with no bond between anions made or broken, so its mean needn't be the difference of the mean levels. A carrier counts as spread if under about half of it lies in a sphere of 15 atoms' volume. So small a cell can't hold a shallow, hydrogen-like state. A state with no unpaired electron is spin-restricted. Each method has its own state of each charge, which is the lowest that it found, except that one with a spread carrier has to be 0.7 eV lower to count, and one with a carrier trapped elsewhere 0.5 eV. Charges that weren't tried can be lower, as the film itself can trap further carriers. A bond is any contact within 0.45 Å of the covalent radii's sum that no third atom bridges at over 80°. Formation energies have the Fermi level at the method's own valence edge, and exchange atoms with bcc Na. They leave out what the glass itself gained, where undoing the defect shows a gain. If the Na held all the change, its formal valence would be the charge. An atom's spin or share is that in its Voronoi cell.", "charges_tried": ["+1", "0"], "site": "6 of 6", "place_angstrom": [0.73, 3.19, 7.41], "the_host_cells_atoms_by_number_of_bonds_in_r2scan": {"Hf": {"5": 1, "6": 12, "7": 19, "8": 4}, "O": {"2": 3, "3": 42, "4": 25, "5": 2}}, "structure_before_relaxing_made_from_the_r2scan_host": {"lattice_angstrom": [[11.318, 0.218, -0.187], [0.216, 10.967, -0.018], [-0.187, -0.018, 10.689]], "positions_angstrom": {"Hf1": [10.1, 7.27, 6.88], "Hf2": [10.08, 7.34, -0.16], "Hf3": [4.22, 4.71, 1.27], "Hf4": [3.18, 8.56, 7.41], "Hf5": [4.3, 5.72, 5.97], "Hf6": [0.74, 1.91, 9.26], "Hf7": [3.31, 7.65, 10.53], "Hf8": [9.92, 6.94, 3.65], "Hf9": [4.31, 1.42, 3.61], "Hf10": [8.03, 4.73, 6.18], "Hf11": [7.99, 10.23, 10.1], "Hf12": [1.18, 5.61, 9.34], "Hf13": [7.8, 1.91, 4.42], "Hf14": [5.63, 3.45, 8.88], "Hf15": [8.94, 9.8, 5.06], "Hf16": [10.22, 3.78, 3.94], "Hf17": [-0.33, 9.79, 8.67], "Hf18": [8.78, 4.35, 9.51], "Hf19": [6.71, 10.39, 2.45], "Hf20": [6.57, 7.14, 8.35], "Hf21": [2.04, 3.28, 3.38], "Hf22": [1.45, 6.5, 2.17], "Hf23": [1.15, 5.49, 5.66], "Hf24": [7.9, 4.55, 2.11], "Hf25": [3.75, 8.6, 3.21], "Hf26": [6.62, 7.55, 4.53], "Hf27": [10.22, 2.08, 1.03], "Hf28": [1.9, 0.21, 1.03], "Hf29": [3.78, 1.9, 6.77], "Hf30": [4.54, -0.04, 9.56], "Hf31": [0.54, 1.5, 5.99], "Hf32": [6.94, 7.34, 1.05], "Hf33": [6.18, 10.42, 6.59], "Hf34": [1.08, 9.06, 5.13], "Hf35": [10.05, 9.96, 1.89], "Hf36": [8.76, 1.84, 7.6], "O37": [9.69, 5.17, 2.56], "O38": [3.11, 9.21, 5.15], "O39": [9.78, 5.43, 5.28], "O40": [1.72, 8.12, 3.36], "O41": [7.88, 0.41, 6.14], "O42": [3.01, 9.28, 1.21], "O43": [3.91, 9.16, 9.28], "O44": [-0.02, 0.03, 1.91], "O45": [1.46, 3.71, 9.03], "O46": [4.67, 6.93, 7.61], "O47": [5.22, 1.12, 5.49], "O48": [6.82, 5.11, 8.75], "O49": [8.09, 9.11, 1.48], "O50": [5.84, 8.35, 2.53], "O51": [0.67, 3.43, 5.29], "O52": [7.43, 2.56, 8.99], "O53": [6.85, 9.63, 4.55], "O54": [2.89, 4.73, 4.82], "O55": [10.83, 1.2, 7.48], "O56": [6.56, 8.44, 6.69], "O57": [8.64, 3.49, 0.59], "O58": [6.64, 10.46, 8.54], "O59": [4.18, 3.32, 2.84], "O60": [8.41, 6.46, 7.53], "O61": [6.31, 1.42, 3.07], "O62": [10.65, 7.96, 8.67], "O63": [4.65, 7.15, 4.48], "O64": [10.56, 7.67, 1.81], "O65": [8.84, 0.55, 0.82], "O66": [4.28, 10.51, 7.26], "O67": [7.81, 4.04, 4.18], "O68": [8.43, 6.07, 0.42], "O69": [6.09, 5.48, 1.71], "O70": [6.28, 10.68, 0.41], "O71": [13.85, 1.58, 2.38], "O72": [8.97, 2.56, 2.78], "O73": [8.68, 7.77, 5.19], "O74": [9.27, 3.87, 7.57], "O75": [4.69, 10.48, 3.01], "O76": [0.48, 5.53, 3.71], "O77": [0.31, 5.68, 7.47], "O78": [3.1, 5.57, 10.33], "O79": [8.67, 10.98, 3.39], "O80": [-0.68, 5.29, -0.74], "O81": [1.95, 1.55, 7.47], "O82": [4.43, 3.86, 7.11], "O83": [10.03, 2.55, 9.59], "O84": [2.17, 4.61, 1.87], "O85": [4.95, 3.51, 10.67], "O86": [4.87, 1.65, 8.45], "O87": [10.4, 9.15, 3.78], "O88": [9.76, 2.22, 5.3], "O89": [2.78, 1.97, 4.98], "O90": [3.51, 6.84, 1.9], "O91": [2.57, 6.8, 6.28], "O92": [0.65, 10.94, 4.84], "O93": [10.21, 9.42, -0.15], "O94": [1.0, 6.91, 0.3], "O95": [5.38, 7.29, 10.3], "O96": [8.98, 0.03, 8.69], "O97": [7.32, 2.83, 6.29], "O98": [11.37, 7.46, 5.24], "O99": [12.01, 2.19, 11.05], "O100": [2.2, 7.41, 8.86], "O101": [10.13, 9.39, 6.61], "O102": [0.15, 2.76, 2.81], "O103": [7.8, 8.15, 9.74], "O104": [3.03, 0.9, 10.38], "O105": [7.86, 6.76, 3.06], "O106": [1.33, 9.34, 7.2], "O107": [0.72, -0.22, 9.83], "O108": [6.39, 5.84, 5.77], "Na109": [0.73, 3.19, 7.41]}}, "gap_in_hse06_ev": 5.61, "gap_in_r2scan_ev": 4.49, "levels": [{"charges": "+1/0", "above_valence_edge_in_hse06_ev": 4.75, "below_conduction_edge_in_hse06_ev": 0.86, "above_valence_edge_in_r2scan_ev": 3.91, "notes_on_hse06": ["Here a carrier lies mainly on the film's atoms beyond the defect's first neighbours at charge 0, in a trap that the film has anyway or that the defect made."]}], "states_in_hse06": [{"charge": "+1", "unpaired_electrons": 0, "lowest_of_the_charges_tried_at_fermi_levels": "below 4.75 eV", "formation_energy_in_r2scan_ev": -2.77, "correction_included_in_hse06_ev": 0.2, "bonds_of_the_added_Na": "O at 2.02, O at 2.10, O at 2.20, O at 2.30, O at 2.62 Å", "unpaired_electrons_tried_in_either_method": [0], "starts": {"HSE06": 1, "r²SCAN": 7}, "largest_force_ev_per_angstrom": 0.008, "relaxed_positions_of_atoms_that_moved_over_0.15_angstrom": {"Hf6": [0.89, 1.8, 9.33], "O55": [10.86, 1.35, 7.51], "O74": [9.11, 3.88, 7.62], "O104": [2.89, 0.9, 10.26], "Na109": [-0.21, 3.73, 7.52]}}, {"charge": "0", "unpaired_electrons": 1, "carriers": "some trapped elsewhere in the film", "lowest_of_the_charges_tried_at_fermi_levels": "above 4.75 eV", "formation_energy_in_r2scan_ev": 1.14, "bonds_of_the_added_Na": "O at 2.04, O at 2.11, O at 2.22, O at 2.29, O at 2.59 Å", "atoms_with_most_spin": [{"atom": "Hf23", "spin": 0.28, "from_the_added_atom_angstrom": 3.0, "bonds": "O at 2.03, O at 2.05, O at 2.08, O at 2.08, O at 2.11, O at 2.21 Å"}, {"atom": "Hf5", "spin": 0.2, "from_the_added_atom_angstrom": 5.1, "bonds": "O at 2.06, O at 2.07, O at 2.12, O at 2.12, O at 2.15, O at 2.20 Å"}], "unpaired_electrons_tried_in_either_method": [1], "starts": {"HSE06": 2, "r²SCAN": 14}, "largest_force_ev_per_angstrom": 0.015, "relaxed_positions_of_atoms_that_moved_over_0.15_angstrom": {"Hf4": [3.15, 8.61, 7.55], "Hf5": [4.23, 5.85, 6.02], "Hf6": [0.9, 1.77, 9.32], "Hf23": [1.28, 5.6, 5.68], "Hf29": [3.77, 2.16, 6.71], "O38": [3.05, 9.57, 4.85], "O43": [3.88, 9.2, 9.43], "O54": [2.96, 4.86, 4.71], "O55": [10.89, 1.38, 7.5], "O63": [4.65, 7.31, 4.53], "O66": [4.32, 10.32, 7.32], "O74": [9.09, 3.88, 7.61], "O82": [4.59, 3.97, 7.11], "O91": [2.54, 7.17, 6.11], "O92": [0.44, 10.85, 4.9], "O104": [2.9, 0.91, 10.26], "Na109": [-0.21, 3.73, 7.51]}}]}